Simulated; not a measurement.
{"formula": "SrLa2O4", "space_group": "Pnma", "property": "electric field gradients and quadrupole couplings", "method": {"name": "r²SCAN", "program": "dft", "known_error": "In our tests on 74 crystals, 83 quadrupole couplings of various elements lay typically 10% from the measured ones, and within 25% four times in five, though small ones can be far off."}, "notes": ["The gradients are for atoms at rest. Vzz is the tensor's principal value of largest size. A coupling is the size of eQVzz/h, for the isotope's tabulated quadrupole moment Q (Stone, IAEA, INDC(NDS)-0833, 2021). A site's number counts its element's sites in the structure's order.", "The remaining notes are on the crystal's structure and ground state.", "The gap in r²SCAN is typically 20 to 30% too narrow, by our tests."], "caution": "The crystal's structure or ground state is in some doubt; see the notes after the results.", "values": {"sites": {"Sr": {"Vzz_1e21_V_per_m2": 4.65, "asymmetry": 0.35, "isotope": "87Sr", "quadrupole_coupling_size_MHz": 34.3, "highest_NQR_line_MHz": 5.65}, "La1": {"Vzz_1e21_V_per_m2": 12.3, "asymmetry": 0.65, "Vzz_axis": "along c", "isotope": "139La", "quadrupole_coupling_size_MHz": 61.1, "highest_NQR_line_MHz": 12.5}, "La2": {"Vzz_1e21_V_per_m2": -14.1, "asymmetry": 0.58, "Vzz_axis": "towards a neighbouring O", "isotope": "139La", "quadrupole_coupling_size_MHz": 70.3, "highest_NQR_line_MHz": 14.5}, "O1": {"Vzz_1e21_V_per_m2": 3.35, "asymmetry": 0.69, "isotope": "17O", "quadrupole_coupling_size_MHz": 2.07, "highest_NQR_line_MHz": 0.578}, "O2": {"Vzz_1e21_V_per_m2": -1.63, "asymmetry": 0.54, "isotope": "17O", "quadrupole_coupling_size_MHz": 1.01, "highest_NQR_line_MHz": 0.288}, "O3": {"Vzz_1e21_V_per_m2": -2.58, "asymmetry": 0.15, "isotope": "17O", "quadrupole_coupling_size_MHz": 1.6, "highest_NQR_line_MHz": 0.477}, "O4": {"Vzz_1e21_V_per_m2": -0.95, "asymmetry": 0.01, "isotope": "17O", "quadrupole_coupling_size_MHz": 0.591, "highest_NQR_line_MHz": 0.177}}}, "structure": {"cell": {"a": 10.286, "b": 3.671, "c": 12.36}, "sites": [["Sr", "4c", 0.2572, 0.25, 0.1451], ["La", "4c", 0.063, 0.25, 0.8801], ["La", "4c", 0.1008, 0.25, 0.3923], ["O", "4c", 0.0173, 0.25, 0.2111], ["O", "4c", 0.0615, 0.25, 0.5855], ["O", "4c", 0.2722, 0.25, 0.805], ["O", "4c", 0.3513, 0.25, 0.5084]], "relaxed_in": "r²SCAN", "starting_structure": "a calculated one from the Alexandria database"}, "ground_state": {"method": "r²SCAN", "program": "dft", "energy_above_hull_meV_per_atom": 43, "magnetic_order": "none"}, "notes_on_the_results": {"notes": ["The remaining notes are on the crystal's structure and ground state.", "Learned potentials relaxed some other structures of this formula and put them higher, and DFT didn't calculate them, so one may still be lower."]}, "run_times": {"this_property": ["r²SCAN single point with electric field gradients (28 atoms, 80 k-points): 12 s on 16 vCPUs (AMD EPYC)."]}}